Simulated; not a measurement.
{"material": "TaB on N-terminated diamond(001)", "family": "contacts to diamond", "design": {"semiconductor": "diamond", "face": "(001)", "contact": "TaB", "termination": "N"}, "name": "TaB on N-terminated diamond(001)", "semiconductor": "diamond", "semiconductor_face": "(001)", "contact": "TaB", "contact_structure": "relaxed from COD 2310099", "contact_space_group": "Cmcm", "spin": "none, so any magnetic order is left out", "terminating_element": "N", "segregated_element": null, "method": "Periodic cells of alternating semiconductor and contact, each with two interfaces and its own orientation of the contact, which takes the strain. The learned potential PET-MAD chose each cell's endings and arrangement. Our DFT code then relaxed all but the semiconductor's middle in r²SCAN (PAW, 480 eV). A barrier joins r²SCAN's Fermi level to the bulk's HSE06 band edges through the electrostatic potential in that middle, with spin–orbit coupling in the valence edge. It and the interface energy are means of the cell's two interfaces. The interface energy is against the bulk semiconductor and the strained contact, whose strain energy is the learned potential's, at the chemical potentials given, which are in the middle of any range that is left free, and against the pure element for any added atoms. That with no reservoir has each cell at the potentials that favour it least, of those that the two crystals allow. A relaxation has settled once its forces are under 0.12 eV/Å and the next step promises under 0.03 eV, or once they are under 0.35 eV/Å and two steps have gained under 0.03 eV.", "check_against_measurements": {"summary": "This method failed its comparison with measurements on such contacts. Against published hole barriers of 38 contacts on bare or terminated diamond, it was 0.62 eV off (root mean square), and 0.31 eV too high on average. The difference between two contacts or terminations was 0.66 eV off, which ties with the 0.67 eV of predicting none. Compounds and interface energies are unchecked. That comparison came before terminated faces were made to keep their order, and a rerun of most of those cases was no better. The calculated gap is 5.30 eV, against a measured 5.47 (as quoted by Baumann and Nemanich, Journal of Applied Physics 83, 2072, 1998). So these values are this method's, and aren't known to be a real contact's.", "properties": {}}, "notes": ["every interface is clean and at 0 K; the search lets the outer 3 to 4 Å of each crystal mix, which for a reactive metal can take up most or all of the contact, as that may be only 11 Å thick", "the search is short and can miss the lowest arrangement, and the barriers have no image lowering or band bending", "the k-mesh is shifted to leave out the zone's centre, so states at a band's very edge aren't sampled; a negative barrier means that the Fermi level lies in the band, and its size is rough", "VASP supplied the band edges' small steps from the k-mesh to the true extrema, and the spin–orbit shift", "each face has one terminating atom for each of its outer atoms, and the search favoured arrangements that keep that layer on it under the contact"], "electron_barrier_eV": 3.57, "hole_barrier_eV": 1.73, "hse06_band_gap_eV": 5.3, "interface_energy_J_per_m2": 3.27, "interface_energy_with_no_reservoir_J_per_m2": 3.87, "values_are": "means over the cells", "cells_without_a_result": 0, "barrier_standard_error_eV": 0.11, "barrier_standard_error_is": "from these cells' scatter", "chemical_potentials_against_the_elements_eV": {"C": 0.0, "Ta": -0.88, "B": -0.88}, "cells": [{"contact_face": "(021)", "contact_strains_percent": [2.4, -6.2], "area_angstrom2": 50.7, "formula": "C144B30N16Ta36", "electron_barrier_eV": 3.77, "hole_barrier_eV": 1.52, "interface_energy_J_per_m2": 2.77, "k_mesh": [4, 4, 1], "largest_force_eV_per_angstrom": 0.272, "relaxation_settled": true, "thickest_mixed_layer_angstrom": 0.0, "contact_atoms": 66, "contact_atoms_over_3.6_angstrom_from_the_semiconductors": 52, "structure_from_the_learned_potential": {"lattice_angstrom": [[5.035, 5.035, 0.0], [-5.035, 5.035, 0.0], [0.849, -2.265, 33.079]], "species": ["Ta", "Ta", "Ta", "Ta", "Ta", "Ta", "B", "B", "B", "B", "B", "B", "Ta", "Ta", "Ta", "Ta", "Ta", "Ta", "N", "N", "N", "N", "N", "N", "N", "N", "C", "C", "C", "C", "C", "C", "C", "C", "C", "C", "C", "C", "C", "C", "C", "C", "C", "C", "C", "C", "C", "C", "C", "C", "C", "C", "C", "C", "C", "C", "C", "C", "C", "C", "C", "C", "C", "C", "C", "C", "C", "C", "C", "C", "C", "C", "C", "C", "C", "C", "C", "C", "C", "C", "C", "C", "C", "C", "C", "C", "C", "C", "C", "C", "C", "C", "C", "C", "C", "C", "C", "C", "C", "C", "C", "C", "C", "C", "C", "C", "C", "C", "C", "C", "C", "C", "C", "C", "C", "C", "C", "C", "C", "C", "C", "C", "C", "C", "C", "C", "C", "C", "C", "C", "C", "C", "C", "C", "C", "C", "C", "C", "C", "C", "C", "C", "C", "C", "C", "C", "C", "C", "C", "C", "C", "C", "C", "C", "C", "C", "C", "C", "C", "C", "C", "C", "C", "C", "C", "C", "C", "C", "C", "C", "N", "N", "N", "N", "N", "N", "N", "N", "Ta", "Ta", "Ta", "Ta", "Ta", "Ta", "B", "B", "B", "B", "B", "B", "Ta", "Ta", "Ta", "Ta", "Ta", "Ta", "B", "B", "B", "B", "B", "B", "Ta", "Ta", "Ta", "Ta", "Ta", "Ta", "B", "B", "B", "B", "B", "B", "Ta", "Ta", "Ta", "Ta", "Ta", "Ta", "B", "B", "B", "B", "B", "B"], "cartesian_positions_angstrom": [[-0.766, 4.518, -12.378], [-4.101, 4.521, -12.372], [2.596, 4.53, -12.268], [0.933, 6.766, -12.127], [-0.753, 1.735, -12.114], [-2.445, 6.804, -12.099], [-0.744, 8.212, -11.27], [-2.432, 3.127, -11.257], [0.917, 3.176, -11.201], [-2.441, 4.852, -10.746], [0.868, 4.857, -10.719], [4.336, 4.866, -10.697], [-0.801, 6.221, -9.849], [0.979, 1.219, -9.762], [0.969, 8.547, -9.623], [-0.834, 3.535, -9.613], [2.622, 6.218, -9.505], [2.682, 3.512, -9.167], [-0.547, 7.675, -8.473], [-1.182, 5.058, -8.03], [-3.836, 4.996, -8.019], [1.097, 2.47, -7.949], [1.39, 5.012, -7.935], [1.506, 7.515, -7.886], [3.657, 5.0, -7.886], [-1.282, 2.47, -7.875], [0.172, 7.54, -7.224], [-2.507, 5.035, -7.2], [2.314, 2.566, -7.163], [0.033, 5.028, -7.15], [5.007, 5.022, -7.133], [-0.063, 2.501, -7.088], [-2.444, 2.53, -7.031], [2.509, 5.06, -6.993], [-2.521, 6.315, -6.315], [0.023, 6.295, -6.28], [0.019, 8.795, -6.262], [-2.498, 3.805, -6.208], [-0.009, 3.789, -6.208], [-0.008, 1.244, -6.203], [2.47, 3.775, -6.189], [2.537, 6.313, -6.132], [-1.262, 6.313, -5.397], [-3.772, 3.795, -5.349], [-1.26, 8.785, -5.363], [-3.766, 6.287, -5.354], [-1.26, 3.794, -5.326], [1.252, 6.314, -5.323], [1.245, 3.785, -5.312], [-1.252, 1.257, -5.295], [-1.262, 7.552, -4.471], [-1.258, 5.05, -4.461], [-3.772, 5.039, -4.45], [1.249, 7.573, -4.446], [1.26, 2.521, -4.448], [3.787, 5.026, -4.443], [1.247, 5.043, -4.433], [-1.25, 2.524, -4.426], [0.0, 0.0, -3.561], [0.0, 2.518, -3.561], [-2.518, 2.518, -3.561], [-2.518, 5.036, -3.561], [2.518, 2.518, -3.561], [2.518, 5.036, -3.561], [0.0, 5.036, -3.561], [0.0, 7.553, -3.561], [0.0, 1.259, -2.67], [0.0, 3.777, -2.67], [-2.518, 3.777, -2.67], [-2.518, 6.294, -2.67], [2.518, 3.777, -2.67], [2.518, 6.294, -2.67], [0.0, 6.294, -2.67], [0.0, 8.812, -2.67], [-3.777, 3.777, -1.78], [1.259, 1.259, -1.78], [-1.259, 1.259, -1.78], [-1.259, 3.777, -1.78], [-1.259, 6.294, -1.78], [3.777, 3.777, -1.78], [1.259, 3.777, -1.78], [1.259, 6.294, -1.78], [-3.777, 5.036, -0.89], [1.259, 2.518, -0.89], [-1.259, 2.518, -0.89], [-1.259, 5.036, -0.89], [-1.259, 7.553, -0.89], [3.777, 5.036, -0.89], [1.259, 5.036, -0.89], [1.259, 7.553, -0.89], [-2.518, 2.518, 0.0], [-2.518, 5.036, 0.0], [0.0, 0.0, 0.0], [0.0, 2.518, 0.0], [0.0, 5.036, 0.0], [0.0, 7.553, 0.0], [2.518, 2.518, 0.0], [2.518, 5.036, 0.0], [-2.518, 3.777, 0.89], [-2.518, 6.294, 0.89], [0.0, 1.259, 0.89], [0.0, 3.777, 0.89], [0.0, 6.294, 0.89], [0.0, 8.812, 0.89], [2.518, 3.777, 0.89], [2.518, 6.294, 0.89], [-1.259, 1.259, 1.78], [-1.259, 3.777, 1.78], [-3.777, 3.777, 1.78], [1.259, 1.259, 1.78], [1.259, 3.777, 1.78], [1.259, 6.294, 1.78], [-1.259, 6.294, 1.78], [3.777, 3.777, 1.78], [-1.259, 2.518, 2.67], [-1.259, 5.036, 2.67], [-3.777, 5.036, 2.67], [1.259, 2.518, 2.67], [1.259, 5.036, 2.67], [1.259, 7.553, 2.67], [-1.259, 7.553, 2.67], [3.777, 5.036, 2.67], [0.0, 0.0, 3.561], [0.0, 2.518, 3.561], [-2.518, 2.518, 3.561], [-2.518, 5.036, 3.561], [2.518, 2.518, 3.561], [2.518, 5.036, 3.561], [0.0, 5.036, 3.561], [0.0, 7.553, 3.561], [-2.522, 6.3, 4.439], [2.518, 3.785, 4.446], [0.0, 1.253, 4.445], [-0.012, 3.782, 4.447], [-2.527, 3.76, 4.452], [2.511, 6.296, 4.452], [-0.003, 8.805, 4.457], [0.001, 6.305, 4.457], [-3.765, 6.289, 5.318], [1.26, 3.802, 5.327], [-1.277, 3.774, 5.325], [-1.265, 6.296, 5.33], [-1.257, 8.815, 5.346], [3.77, 6.286, 5.331], [1.25, 8.785, 5.36], [1.257, 6.307, 5.357], [1.269, 2.535, 6.179], [-1.287, 5.036, 6.199], [-3.776, 5.01, 6.221], [-1.266, 2.506, 6.209], [3.771, 5.028, 6.24], [1.247, 5.082, 6.249], [-1.258, 7.564, 6.248], [1.269, 7.528, 6.294], [0.02, 2.525, 7.024], [-0.059, 5.046, 7.07], [-5.018, 5.005, 7.102], [-2.526, 5.028, 7.108], [2.505, 2.539, 7.104], [2.52, 5.06, 7.153], [-2.492, 2.518, 7.168], [-0.003, 7.529, 7.209], [-0.016, 3.767, 7.875], [0.079, 1.257, 7.905], [-2.59, 6.318, 7.98], [2.482, 3.8, 8.027], [-2.481, 3.782, 8.036], [-0.214, 6.236, 8.052], [0.0, 8.818, 8.078], [2.691, 6.32, 8.115], [1.23, 1.305, 8.761], [-1.005, 1.298, 8.767], [1.127, 3.823, 8.769], [-1.126, 3.807, 8.822], [-1.429, 6.326, 8.84], [3.717, 3.81, 8.906], [-3.706, 3.751, 8.911], [1.973, 6.166, 9.362], [0.16, 5.3, 10.061], [0.143, 2.593, 10.395], [-3.352, 5.27, 10.497], [3.494, 5.299, 10.508], [-1.541, 7.589, 10.65], [1.722, 7.624, 10.736], [1.827, 3.947, 11.585], [-1.645, 3.954, 11.608], [0.08, 8.99, 11.633], [-1.595, 5.635, 12.088], [0.092, 0.646, 12.148], [1.783, 5.637, 12.158], [0.08, 7.04, 12.988], [1.772, 2.039, 13.004], [-1.576, 2.045, 13.015], [0.088, 4.282, 13.156], [3.46, 4.287, 13.261], [-3.275, 4.291, 13.266], [1.774, 5.714, 14.092], [0.094, 0.695, 14.105], [-1.592, 5.714, 14.093], [1.768, 7.399, 14.736], [0.095, 2.381, 14.733], [-1.584, 7.398, 14.732], [1.768, 3.792, 15.598], [0.091, 8.824, 15.612], [-1.581, 3.794, 15.598], [-3.263, 6.042, 15.794], [0.092, 6.035, 15.784], [3.453, 6.041, 15.793], [1.771, 7.464, 16.66], [0.094, 2.432, 16.66], [-1.586, 7.461, 16.664], [-3.263, 4.118, 17.307], [0.094, 4.121, 17.306], [3.45, 4.114, 17.308], [1.773, 5.539, 18.171], [0.093, 0.504, 18.175], [-1.586, 5.546, 18.183], [1.777, 2.752, 18.367], [0.09, 7.787, 18.37], [-1.584, 2.756, 18.356], [-3.261, 4.183, 19.237], [0.09, 4.183, 19.232], [3.453, 4.165, 19.237], [-3.268, 5.867, 19.875], [0.097, 5.869, 19.877], [3.452, 5.851, 19.862]]}, "structure_relaxed_in_r2scan": {"lattice_angstrom": [[5.035, 5.035, 0.0], [-5.035, 5.035, 0.0], [0.842, -2.322, 33.074]], "species": ["Ta", "Ta", "Ta", "Ta", "Ta", "Ta", "B", "B", "B", "B", "B", "B", "Ta", "Ta", "Ta", "Ta", "Ta", "Ta", "N", "N", "N", "N", "N", "N", "N", "N", "C", "C", "C", "C", "C", "C", "C", "C", "C", "C", "C", "C", "C", "C", "C", "C", "C", "C", "C", "C", "C", "C", "C", "C", "C", "C", "C", "C", "C", "C", "C", "C", "C", "C", "C", "C", "C", "C", "C", "C", "C", "C", "C", "C", "C", "C", "C", "C", "C", "C", "C", "C", "C", "C", "C", "C", "C", "C", "C", "C", "C", "C", "C", "C", "C", "C", "C", "C", "C", "C", "C", "C", "C", "C", "C", "C", "C", "C", "C", "C", "C", "C", "C", "C", "C", "C", "C", "C", "C", "C", "C", "C", "C", "C", "C", "C", "C", "C", "C", "C", "C", "C", "C", "C", "C", "C", "C", "C", "C", "C", "C", "C", "C", "C", "C", "C", "C", "C", "C", "C", "C", "C", "C", "C", "C", "C", "C", "C", "C", "C", "C", "C", "C", "C", "C", "C", "C", "C", "C", "C", "C", "C", "C", "C", "N", "N", "N", "N", "N", "N", "N", "N", "Ta", "Ta", "Ta", "Ta", "Ta", "Ta", "B", "B", "B", "B", "B", "B", "Ta", "Ta", "Ta", "Ta", "Ta", "Ta", "B", "B", "B", "B", "B", "B", "Ta", "Ta", "Ta", "Ta", "Ta", "Ta", "B", "B", "B", "B", "B", "B", "Ta", "Ta", "Ta", "Ta", "Ta", "Ta", "B", "B", "B", "B", "B", "B"], "cartesian_positions_angstrom": [[-0.737, 4.524, -12.368], [-4.077, 4.527, -12.361], [2.627, 4.539, -12.284], [0.948, 6.773, -12.109], [-0.72, 1.741, -12.099], [-2.413, 6.801, -12.105], [-0.73, 8.216, -11.256], [-2.405, 3.123, -11.245], [0.955, 3.18, -11.195], [-2.416, 4.83, -10.743], [0.918, 4.854, -10.699], [4.341, 4.856, -10.683], [-0.803, 6.201, -9.844], [1.004, 1.178, -9.757], [0.982, 8.518, -9.608], [-0.784, 3.536, -9.606], [2.692, 6.196, -9.547], [2.674, 3.463, -9.164], [-0.532, 7.659, -8.477], [-1.182, 5.04, -8.036], [-3.813, 4.988, -8.025], [1.084, 2.48, -7.965], [1.388, 5.019, -7.938], [1.508, 7.502, -7.883], [3.664, 4.97, -7.901], [-1.283, 2.472, -7.88], [0.185, 7.533, -7.226], [-2.502, 5.028, -7.178], [2.318, 2.572, -7.163], [0.05, 5.023, -7.151], [5.001, 5.012, -7.14], [-0.064, 2.494, -7.096], [-2.438, 2.526, -7.027], [2.51, 5.05, -7.0], [-2.521, 6.313, -6.322], [0.024, 6.293, -6.284], [0.018, 8.791, -6.273], [-2.489, 3.805, -6.209], [-0.004, 3.779, -6.221], [-0.007, 1.234, -6.22], [2.462, 3.763, -6.193], [2.536, 6.301, -6.146], [-1.255, 6.308, -5.397], [-3.771, 3.786, -5.344], [-1.263, 8.78, -5.364], [-3.769, 6.287, -5.362], [-1.248, 3.8, -5.326], [1.255, 6.302, -5.327], [1.24, 3.776, -5.31], [-1.251, 1.246, -5.308], [-1.256, 7.548, -4.47], [-1.259, 5.05, -4.459], [-3.776, 5.04, -4.456], [1.256, 7.555, -4.449], [1.254, 2.512, -4.448], [3.785, 5.022, -4.448], [1.247, 5.037, -4.438], [-1.25, 2.516, -4.44], [0.0, 0.0, -3.561], [0.0, 2.518, -3.561], [-2.518, 2.518, -3.561], [-2.518, 5.036, -3.561], [2.518, 2.518, -3.561], [2.518, 5.036, -3.561], [0.0, 5.036, -3.561], [0.0, 7.553, -3.561], [0.0, 1.259, -2.67], [0.0, 3.777, -2.67], [-2.518, 3.777, -2.67], [-2.518, 6.294, -2.67], [2.518, 3.777, -2.67], [2.518, 6.294, -2.67], [0.0, 6.294, -2.67], [0.0, 8.812, -2.67], [-3.777, 3.777, -1.78], [1.259, 1.259, -1.78], [-1.259, 1.259, -1.78], [-1.259, 3.777, -1.78], [-1.259, 6.294, -1.78], [3.777, 3.777, -1.78], [1.259, 3.777, -1.78], [1.259, 6.294, -1.78], [-3.777, 5.036, -0.89], [1.259, 2.518, -0.89], [-1.259, 2.518, -0.89], [-1.259, 5.036, -0.89], [-1.259, 7.553, -0.89], [3.777, 5.036, -0.89], [1.259, 5.036, -0.89], [1.259, 7.553, -0.89], [-2.518, 2.518, 0.0], [-2.518, 5.036, 0.0], [0.0, 0.0, 0.0], [0.0, 2.518, 0.0], [0.0, 5.036, 0.0], [0.0, 7.553, 0.0], [2.518, 2.518, 0.0], [2.518, 5.036, 0.0], [-2.518, 3.777, 0.89], [-2.518, 6.294, 0.89], [0.0, 1.259, 0.89], [0.0, 3.777, 0.89], [0.0, 6.294, 0.89], [0.0, 8.812, 0.89], [2.518, 3.777, 0.89], [2.518, 6.294, 0.89], [-1.259, 1.259, 1.78], [-1.259, 3.777, 1.78], [-3.777, 3.777, 1.78], [1.259, 1.259, 1.78], [1.259, 3.777, 1.78], [1.259, 6.294, 1.78], [-1.259, 6.294, 1.78], [3.777, 3.777, 1.78], [-1.259, 2.518, 2.67], [-1.259, 5.036, 2.67], [-3.777, 5.036, 2.67], [1.259, 2.518, 2.67], [1.259, 5.036, 2.67], [1.259, 7.553, 2.67], [-1.259, 7.553, 2.67], [3.777, 5.036, 2.67], [0.0, 0.0, 3.561], [0.0, 2.518, 3.561], [-2.518, 2.518, 3.561], [-2.518, 5.036, 3.561], [2.518, 2.518, 3.561], [2.518, 5.036, 3.561], [0.0, 5.036, 3.561], [0.0, 7.553, 3.561], [-2.515, 6.296, 4.442], [2.52, 3.782, 4.452], [-0.0, 1.257, 4.447], [-0.002, 3.781, 4.45], [-2.518, 3.766, 4.447], [2.519, 6.294, 4.456], [0.0, 8.807, 4.456], [0.003, 6.3, 4.461], [-3.767, 6.287, 5.322], [1.265, 3.797, 5.339], [-1.272, 3.774, 5.327], [-1.266, 6.303, 5.339], [-1.256, 8.81, 5.349], [3.775, 6.286, 5.341], [1.26, 8.796, 5.349], [1.266, 6.308, 5.363], [1.269, 2.527, 6.187], [-1.278, 5.036, 6.2], [-3.77, 5.011, 6.216], [-1.254, 2.509, 6.213], [3.781, 5.025, 6.242], [1.256, 5.076, 6.252], [-1.258, 7.563, 6.254], [1.265, 7.544, 6.292], [0.026, 2.509, 7.036], [-0.054, 5.049, 7.081], [-5.008, 5.006, 7.103], [-2.524, 5.036, 7.107], [2.504, 2.547, 7.112], [2.532, 5.057, 7.164], [-2.487, 2.516, 7.171], [-0.006, 7.532, 7.211], [-0.008, 3.762, 7.889], [0.083, 1.249, 7.919], [-2.58, 6.321, 7.987], [2.482, 3.805, 8.034], [-2.468, 3.789, 8.035], [-0.2, 6.24, 8.052], [0.015, 8.814, 8.07], [2.703, 6.314, 8.116], [1.237, 1.312, 8.772], [-1.01, 1.309, 8.77], [1.145, 3.845, 8.791], [-1.133, 3.792, 8.826], [-1.432, 6.333, 8.858], [3.74, 3.826, 8.918], [-3.699, 3.777, 8.923], [1.987, 6.191, 9.368], [0.154, 5.35, 10.052], [0.188, 2.617, 10.438], [-3.295, 5.275, 10.496], [3.502, 5.34, 10.499], [-1.515, 7.642, 10.648], [1.712, 7.65, 10.734], [1.828, 3.962, 11.573], [-1.597, 3.96, 11.591], [0.103, 9.023, 11.632], [-1.56, 5.634, 12.083], [0.118, 0.658, 12.135], [1.789, 5.639, 12.146], [0.103, 7.052, 12.994], [1.801, 2.039, 12.992], [-1.564, 2.045, 12.997], [0.113, 4.278, 13.175], [3.48, 4.293, 13.251], [-3.253, 4.293, 13.258], [1.79, 5.725, 14.1], [0.116, 0.705, 14.109], [-1.563, 5.723, 14.104], [1.787, 7.392, 14.713], [0.117, 2.371, 14.705], [-1.564, 7.385, 14.712], [1.794, 3.778, 15.583], [0.109, 8.812, 15.595], [-1.56, 3.78, 15.578], [-3.243, 6.02, 15.798], [0.116, 6.019, 15.796], [3.471, 6.025, 15.798], [1.792, 7.451, 16.67], [0.114, 2.418, 16.676], [-1.565, 7.449, 16.675], [-3.242, 4.081, 17.288], [0.116, 4.083, 17.294], [3.466, 4.079, 17.291], [1.796, 5.509, 18.163], [0.114, 0.473, 18.17], [-1.561, 5.514, 18.17], [1.792, 2.716, 18.383], [0.112, 7.753, 18.384], [-1.565, 2.721, 18.37], [-3.24, 4.144, 19.251], [0.113, 4.142, 19.254], [3.471, 4.126, 19.258], [-3.242, 5.807, 19.862], [0.115, 5.808, 19.866], [3.47, 5.792, 19.855]]}}, {"contact_face": "(010)", "contact_strains_percent": [0.9, -2.9], "area_angstrom2": 50.7, "formula": "C152B30N16Ta30", "electron_barrier_eV": 3.39, "hole_barrier_eV": 1.91, "interface_energy_J_per_m2": 3.67, "rough_electron_barriers_at_the_semiconductors_upper_and_lower_faces_from_the_field_in_its_middle_eV": [3.46, 3.32], "k_mesh": [4, 4, 1], "largest_force_eV_per_angstrom": 0.257, "relaxation_settled": true, "thickest_mixed_layer_angstrom": 0.0, "contact_atoms": 60, "contact_atoms_over_3.6_angstrom_from_the_semiconductors": 45, "structure_from_the_learned_potential": {"lattice_angstrom": [[5.035, 5.035, 0.0], [-5.035, 5.035, 0.0], [-1.743, -1.832, 32.748]], "species": ["Ta", "Ta", "Ta", "Ta", "Ta", "B", "B", "B", "B", "B", "B", "B", "B", "B", "B", "Ta", "Ta", "Ta", "Ta", "Ta", "N", "N", "N", "N", "N", "N", "N", "N", "C", "C", "C", "C", "C", "C", "C", "C", "C", "C", "C", "C", "C", "C", "C", "C", "C", "C", "C", "C", "C", "C", "C", "C", "C", "C", "C", "C", "C", "C", "C", "C", "C", "C", "C", "C", "C", "C", "C", "C", "C", "C", "C", "C", "C", "C", "C", "C", "C", "C", "C", "C", "C", "C", "C", "C", "C", "C", "C", "C", "C", "C", "C", "C", "C", "C", "C", "C", "C", "C", "C", "C", "C", "C", "C", "C", "C", "C", "C", "C", "C", "C", "C", "C", "C", "C", "C", "C", "C", "C", "C", "C", "C", "C", "C", "C", "C", "C", "C", "C", "C", "C", "C", "C", "C", "C", "C", "C", "C", "C", "C", "C", "C", "C", "C", "C", "C", "C", "C", "C", "C", "C", "C", "C", "C", "C", "C", "C", "C", "C", "C", "C", "C", "C", "C", "C", "C", "C", "C", "C", "C", "C", "C", "C", "C", "C", "C", "C", "C", "C", "C", "C", "N", "N", "N", "N", "N", "N", "N", "N", "Ta", "Ta", "Ta", "Ta", "Ta", "B", "B", "B", "B", "B", "B", "B", "B", "B", "B", "Ta", "Ta", "Ta", "Ta", "Ta", "Ta", "Ta", "Ta", "Ta", "Ta", "B", "B", "B", "B", "B", "B", "B", "B", "B", "B", "Ta", "Ta", "Ta", "Ta", "Ta"], "cartesian_positions_angstrom": [[0.238, 3.009, -12.388], [1.241, 6.041, -12.386], [-2.786, 4.049, -12.382], [4.259, 5.06, -12.376], [-1.774, 7.036, -12.371], [0.228, 8.066, -11.647], [2.252, 4.023, -11.631], [-1.772, 2.02, -11.63], [-0.759, 5.038, -11.591], [-3.802, 6.047, -11.584], [-1.282, 3.539, -10.678], [-4.314, 4.542, -10.676], [1.777, 2.495, -10.672], [2.708, 5.547, -10.657], [-0.234, 6.54, -10.643], [1.719, 7.584, -9.852], [-1.259, 8.616, -9.783], [0.79, 4.415, -9.75], [-2.256, 5.537, -9.666], [-0.355, 1.583, -9.629], [3.93, 5.033, -8.097], [-1.366, 7.512, -8.02], [1.063, 2.577, -8.017], [-3.604, 5.056, -7.964], [1.268, 5.064, -7.911], [-1.285, 2.52, -7.912], [-1.232, 5.005, -7.911], [1.245, 7.548, -7.912], [-4.954, 5.032, -7.188], [2.461, 2.516, -7.168], [2.531, 5.056, -7.159], [-0.013, 7.527, -7.136], [-2.515, 2.512, -7.108], [-0.001, 5.043, -7.1], [-0.055, 2.552, -7.082], [-2.47, 5.013, -7.071], [0.007, 8.808, -6.261], [2.518, 3.784, -6.26], [2.531, 6.288, -6.224], [0.011, 1.254, -6.23], [-2.527, 6.299, -6.217], [-0.012, 6.296, -6.216], [-0.017, 3.793, -6.185], [-2.513, 3.765, -6.186], [3.785, 3.782, -5.366], [1.26, 6.286, -5.34], [3.786, 6.282, -5.344], [1.256, 8.805, -5.336], [-1.266, 6.309, -5.332], [-3.781, 6.294, -5.337], [1.257, 3.785, -5.344], [-1.264, 3.781, -5.308], [-1.255, 7.561, -4.458], [3.776, 5.032, -4.456], [1.264, 2.521, -4.455], [1.258, 7.546, -4.452], [1.257, 5.037, -4.449], [-3.777, 5.033, -4.45], [-1.255, 2.511, -4.442], [-1.267, 5.046, -4.439], [0.0, 0.0, -3.561], [0.0, 2.518, -3.561], [-2.518, 2.518, -3.561], [-2.518, 5.036, -3.561], [2.518, 2.518, -3.561], [2.518, 5.036, -3.561], [0.0, 5.036, -3.561], [0.0, 7.553, -3.561], [0.0, 1.259, -2.67], [0.0, 3.777, -2.67], [-2.518, 3.777, -2.67], [-2.518, 6.294, -2.67], [2.518, 3.777, -2.67], [2.518, 6.294, -2.67], [0.0, 6.294, -2.67], [0.0, 8.812, -2.67], [-3.777, 3.777, -1.78], [1.259, 1.259, -1.78], [-1.259, 1.259, -1.78], [-1.259, 3.777, -1.78], [-1.259, 6.294, -1.78], [3.777, 3.777, -1.78], [1.259, 3.777, -1.78], [1.259, 6.294, -1.78], [-3.777, 5.036, -0.89], [1.259, 2.518, -0.89], [-1.259, 2.518, -0.89], [-1.259, 5.036, -0.89], [-1.259, 7.553, -0.89], [3.777, 5.036, -0.89], [1.259, 5.036, -0.89], [1.259, 7.553, -0.89], [-2.518, 2.518, 0.0], [-2.518, 5.036, 0.0], [0.0, 0.0, 0.0], [0.0, 2.518, 0.0], [0.0, 5.036, 0.0], [0.0, 7.553, 0.0], [2.518, 2.518, 0.0], [2.518, 5.036, 0.0], [-2.518, 3.777, 0.89], [-2.518, 6.294, 0.89], [0.0, 1.259, 0.89], [0.0, 3.777, 0.89], [0.0, 6.294, 0.89], [0.0, 8.812, 0.89], [2.518, 3.777, 0.89], [2.518, 6.294, 0.89], [-1.259, 1.259, 1.78], [-1.259, 3.777, 1.78], [-3.777, 3.777, 1.78], [1.259, 1.259, 1.78], [1.259, 3.777, 1.78], [1.259, 6.294, 1.78], [-1.259, 6.294, 1.78], [3.777, 3.777, 1.78], [-1.259, 2.518, 2.67], [-1.259, 5.036, 2.67], [-3.777, 5.036, 2.67], [1.259, 2.518, 2.67], [1.259, 5.036, 2.67], [1.259, 7.553, 2.67], [-1.259, 7.553, 2.67], [3.777, 5.036, 2.67], [0.0, 0.0, 3.561], [0.0, 2.518, 3.561], [-2.518, 2.518, 3.561], [-2.518, 5.036, 3.561], [2.518, 2.518, 3.561], [2.518, 5.036, 3.561], [0.0, 5.036, 3.561], [0.0, 7.553, 3.561], [0.007, 1.258, 4.448], [-0.003, 6.292, 4.446], [-0.004, 8.815, 4.451], [-2.519, 6.294, 4.447], [-2.517, 3.778, 4.448], [2.519, 6.293, 4.449], [0.006, 3.775, 4.449], [2.52, 3.775, 4.45], [-1.251, 3.77, 5.332], [1.254, 6.295, 5.334], [-1.268, 6.292, 5.335], [-1.248, 1.253, 5.334], [-1.264, 8.81, 5.343], [1.256, 8.814, 5.335], [1.263, 3.772, 5.348], [-3.771, 6.297, 5.345], [-1.245, 2.506, 6.22], [1.254, 7.555, 6.211], [-1.267, 5.033, 6.216], [3.782, 5.034, 6.229], [-1.273, 7.544, 6.232], [1.26, 5.039, 6.226], [-3.771, 5.039, 6.232], [1.264, 2.514, 6.249], [2.532, 7.548, 7.077], [-0.03, 7.55, 7.098], [2.526, 5.036, 7.112], [-0.019, 5.044, 7.099], [0.007, -0.006, 7.123], [-2.509, 5.029, 7.119], [0.016, 2.511, 7.139], [2.511, 2.508, 7.157], [-2.504, 3.745, 7.956], [-0.023, 8.787, 7.982], [2.529, 6.296, 7.973], [-0.018, 3.804, 7.998], [-0.012, 6.283, 8.008], [0.016, 1.254, 8.041], [-2.508, 6.269, 8.058], [2.513, 3.793, 8.042], [1.268, 6.425, 8.759], [1.267, 8.719, 8.823], [1.224, 3.895, 8.83], [-1.25, 1.286, 8.884], [-1.278, 3.777, 8.902], [3.781, 3.821, 8.952], [-1.252, 6.286, 8.958], [-3.742, 6.094, 9.017], [1.262, 7.494, 9.602], [-3.802, 4.778, 9.64], [3.703, 5.129, 9.735], [-1.215, 2.53, 9.742], [-1.249, 5.019, 9.748], [-1.231, 7.62, 9.836], [1.166, 3.942, 10.1], [1.442, 1.701, 10.269], [2.446, 3.043, 11.471], [-0.439, 4.189, 11.484], [0.462, 7.282, 11.507], [3.553, 6.212, 11.511], [-3.482, 5.237, 11.584], [1.531, 5.28, 12.406], [-0.499, 9.231, 12.431], [-2.512, 3.201, 12.443], [-1.477, 6.192, 12.483], [0.463, 2.21, 12.547], [2.025, 6.74, 13.381], [1.01, 3.717, 13.403], [-0.004, 0.68, 13.401], [-1.011, 7.73, 13.405], [-2.0, 4.702, 13.436], [3.018, 4.711, 14.146], [0.018, 5.717, 14.156], [1.002, 8.734, 14.164], [-3.016, 6.734, 14.181], [-1.012, 2.707, 14.187], [-2.011, 4.718, 16.004], [-1.002, 7.737, 15.999], [1.011, 3.711, 16.005], [-0.002, 0.686, 16.002], [2.019, 6.729, 15.999], [-3.019, 6.73, 16.746], [3.024, 4.716, 16.742], [0.003, 5.724, 16.744], [-1.003, 2.701, 16.749], [1.01, 8.744, 16.743], [-3.522, 5.22, 17.791], [2.521, 3.205, 17.79], [-0.5, 4.214, 17.792], [3.528, 6.226, 17.792], [0.506, 7.234, 17.789], [0.507, 2.196, 18.536], [1.514, 5.224, 18.532], [-1.508, 6.231, 18.537], [-2.514, 3.204, 18.531], [-0.5, 9.25, 18.528]]}, "structure_relaxed_in_r2scan": {"lattice_angstrom": [[5.035, 5.035, 0.0], [-5.035, 5.035, 0.0], [-1.807, -1.881, 32.776]], "species": ["Ta", "Ta", "Ta", "Ta", "Ta", "B", "B", "B", "B", "B", "B", "B", "B", "B", "B", "Ta", "Ta", "Ta", "Ta", "Ta", "N", "N", "N", "N", "N", "N", "N", "N", "C", "C", "C", "C", "C", "C", "C", "C", "C", "C", "C", "C", "C", "C", "C", "C", "C", "C", "C", "C", "C", "C", "C", "C", "C", "C", "C", "C", "C", "C", "C", "C", "C", "C", "C", "C", "C", "C", "C", "C", "C", "C", "C", "C", "C", "C", "C", "C", "C", "C", "C", "C", "C", "C", "C", "C", "C", "C", "C", "C", "C", "C", "C", "C", "C", "C", "C", "C", "C", "C", "C", "C", "C", "C", "C", "C", "C", "C", "C", "C", "C", "C", "C", "C", "C", "C", "C", "C", "C", "C", "C", "C", "C", "C", "C", "C", "C", "C", "C", "C", "C", "C", "C", "C", "C", "C", "C", "C", "C", "C", "C", "C", "C", "C", "C", "C", "C", "C", "C", "C", "C", "C", "C", "C", "C", "C", "C", "C", "C", "C", "C", "C", "C", "C", "C", "C", "C", "C", "C", "C", "C", "C", "C", "C", "C", "C", "C", "C", "C", "C", "C", "C", "N", "N", "N", "N", "N", "N", "N", "N", "Ta", "Ta", "Ta", "Ta", "Ta", "B", "B", "B", "B", "B", "B", "B", "B", "B", "B", "Ta", "Ta", "Ta", "Ta", "Ta", "Ta", "Ta", "Ta", "Ta", "Ta", "B", "B", "B", "B", "B", "B", "B", "B", "B", "B", "Ta", "Ta", "Ta", "Ta", "Ta"], "cartesian_positions_angstrom": [[0.226, 3.077, -12.388], [1.226, 6.102, -12.371], [-2.801, 4.114, -12.389], [4.247, 5.12, -12.369], [-1.79, 7.092, -12.362], [0.216, 8.124, -11.608], [2.244, 4.089, -11.612], [-1.789, 2.088, -11.633], [-0.776, 5.098, -11.592], [-3.818, 6.107, -11.601], [-1.294, 3.594, -10.671], [-4.322, 4.605, -10.653], [1.746, 2.572, -10.669], [2.706, 5.606, -10.639], [-0.262, 6.6, -10.632], [1.737, 7.669, -9.814], [-1.276, 8.667, -9.748], [0.731, 4.473, -9.746], [-2.323, 5.587, -9.674], [-0.358, 1.599, -9.64], [3.912, 5.043, -8.082], [-1.363, 7.519, -8.006], [1.071, 2.544, -8.009], [-3.607, 5.049, -7.965], [1.268, 5.066, -7.91], [-1.295, 2.526, -7.924], [-1.237, 5.008, -7.919], [1.226, 7.538, -7.901], [-4.959, 5.025, -7.183], [2.45, 2.52, -7.172], [2.522, 5.062, -7.164], [-0.028, 7.53, -7.142], [-2.529, 2.514, -7.105], [-0.002, 5.045, -7.103], [-0.059, 2.546, -7.096], [-2.471, 5.014, -7.079], [0.008, 8.805, -6.261], [2.512, 3.789, -6.271], [2.527, 6.288, -6.228], [0.008, 1.252, -6.237], [-2.525, 6.303, -6.229], [-0.013, 6.302, -6.22], [-0.014, 3.789, -6.198], [-2.51, 3.764, -6.199], [3.775, 3.777, -5.371], [1.258, 6.292, -5.341], [3.782, 6.282, -5.346], [1.259, 8.802, -5.342], [-1.266, 6.308, -5.34], [-3.777, 6.293, -5.345], [1.257, 3.783, -5.346], [-1.262, 3.78, -5.315], [-1.256, 7.56, -4.456], [3.776, 5.029, -4.457], [1.263, 2.518, -4.452], [1.258, 7.551, -4.448], [1.258, 5.036, -4.45], [-3.778, 5.032, -4.451], [-1.254, 2.514, -4.445], [-1.265, 5.044, -4.441], [0.0, 0.0, -3.561], [0.0, 2.518, -3.561], [-2.518, 2.518, -3.561], [-2.518, 5.036, -3.561], [2.518, 2.518, -3.561], [2.518, 5.036, -3.561], [0.0, 5.036, -3.561], [0.0, 7.553, -3.561], [0.0, 1.259, -2.67], [0.0, 3.777, -2.67], [-2.518, 3.777, -2.67], [-2.518, 6.294, -2.67], [2.518, 3.777, -2.67], [2.518, 6.294, -2.67], [0.0, 6.294, -2.67], [0.0, 8.812, -2.67], [-3.777, 3.777, -1.78], [1.259, 1.259, -1.78], [-1.259, 1.259, -1.78], [-1.259, 3.777, -1.78], [-1.259, 6.294, -1.78], [3.777, 3.777, -1.78], [1.259, 3.777, -1.78], [1.259, 6.294, -1.78], [-3.777, 5.036, -0.89], [1.259, 2.518, -0.89], [-1.259, 2.518, -0.89], [-1.259, 5.036, -0.89], [-1.259, 7.553, -0.89], [3.777, 5.036, -0.89], [1.259, 5.036, -0.89], [1.259, 7.553, -0.89], [-2.518, 2.518, 0.0], [-2.518, 5.036, 0.0], [0.0, 0.0, 0.0], [0.0, 2.518, 0.0], [0.0, 5.036, 0.0], [0.0, 7.553, 0.0], [2.518, 2.518, 0.0], [2.518, 5.036, 0.0], [-2.518, 3.777, 0.89], [-2.518, 6.294, 0.89], [0.0, 1.259, 0.89], [0.0, 3.777, 0.89], [0.0, 6.294, 0.89], [0.0, 8.812, 0.89], [2.518, 3.777, 0.89], [2.518, 6.294, 0.89], [-1.259, 1.259, 1.78], [-1.259, 3.777, 1.78], [-3.777, 3.777, 1.78], [1.259, 1.259, 1.78], [1.259, 3.777, 1.78], [1.259, 6.294, 1.78], [-1.259, 6.294, 1.78], [3.777, 3.777, 1.78], [-1.259, 2.518, 2.67], [-1.259, 5.036, 2.67], [-3.777, 5.036, 2.67], [1.259, 2.518, 2.67], [1.259, 5.036, 2.67], [1.259, 7.553, 2.67], [-1.259, 7.553, 2.67], [3.777, 5.036, 2.67], [0.0, 0.0, 3.561], [0.0, 2.518, 3.561], [-2.518, 2.518, 3.561], [-2.518, 5.036, 3.561], [2.518, 2.518, 3.561], [2.518, 5.036, 3.561], [0.0, 5.036, 3.561], [0.0, 7.553, 3.561], [0.004, 1.258, 4.453], [-0.002, 6.293, 4.449], [-0.001, 8.812, 4.452], [-2.523, 6.294, 4.45], [-2.518, 3.777, 4.448], [2.526, 6.295, 4.447], [0.004, 3.777, 4.45], [2.513, 3.776, 4.452], [-1.253, 3.771, 5.332], [1.26, 6.294, 5.336], [-1.267, 6.297, 5.337], [-1.247, 1.253, 5.341], [-1.264, 8.811, 5.344], [1.257, 8.816, 5.339], [1.261, 3.776, 5.349], [-3.774, 6.294, 5.352], [-1.244, 2.512, 6.217], [1.249, 7.556, 6.217], [-1.267, 5.037, 6.215], [3.776, 5.031, 6.234], [-1.278, 7.547, 6.24], [1.255, 5.038, 6.23], [-3.78, 5.036, 6.239], [1.261, 2.514, 6.252], [2.535, 7.562, 7.072], [-0.026, 7.553, 7.116], [2.522, 5.047, 7.118], [-0.026, 5.046, 7.104], [0.002, -0.004, 7.139], [-2.511, 5.029, 7.123], [0.017, 2.51, 7.14], [2.506, 2.514, 7.168], [-2.506, 3.749, 7.966], [-0.017, 8.789, 8.008], [2.51, 6.322, 7.967], [-0.014, 3.8, 7.994], [-0.02, 6.273, 8.026], [0.016, 1.249, 8.055], [-2.509, 6.268, 8.066], [2.51, 3.798, 8.053], [1.263, 6.424, 8.769], [1.292, 8.721, 8.848], [1.219, 3.909, 8.84], [-1.26, 1.294, 8.886], [-1.264, 3.769, 8.904], [3.777, 3.83, 8.965], [-1.262, 6.278, 8.967], [-3.738, 6.09, 9.016], [1.252, 7.49, 9.616], [-3.777, 4.788, 9.645], [3.69, 5.14, 9.747], [-1.256, 2.522, 9.739], [-1.229, 5.012, 9.742], [-1.266, 7.618, 9.858], [1.154, 3.905, 10.105], [1.36, 1.698, 10.29], [2.385, 3.052, 11.498], [-0.508, 4.199, 11.508], [0.323, 7.296, 11.482], [3.518, 6.22, 11.52], [-3.59, 5.271, 11.604], [1.443, 5.272, 12.42], [-0.594, 9.24, 12.449], [-2.582, 3.211, 12.431], [-1.553, 6.191, 12.5], [0.401, 2.231, 12.567], [1.944, 6.758, 13.339], [0.925, 3.738, 13.421], [-0.083, 0.701, 13.418], [-1.09, 7.736, 13.42], [-2.08, 4.715, 13.406], [2.942, 4.73, 14.174], [-0.058, 5.741, 14.198], [0.924, 8.748, 14.19], [-3.094, 6.747, 14.224], [-1.091, 2.718, 14.221], [-2.089, 4.728, 16.038], [-1.079, 7.751, 16.038], [0.934, 3.724, 16.043], [-0.077, 0.698, 16.038], [1.941, 6.742, 16.034], [-3.095, 6.744, 16.781], [2.946, 4.73, 16.774], [-0.078, 5.741, 16.774], [-1.077, 2.713, 16.783], [0.934, 8.756, 16.776], [-3.598, 5.235, 17.82], [2.445, 3.218, 17.821], [-0.577, 4.226, 17.826], [3.452, 6.242, 17.819], [0.431, 7.246, 17.819], [0.434, 2.21, 18.562], [1.438, 5.235, 18.548], [-1.585, 6.242, 18.559], [-2.589, 3.219, 18.553], [-0.578, 9.262, 18.549]]}}, {"contact_face": "(110)", "contact_strains_percent": [6.0, -4.7], "area_angstrom2": 44.4, "formula": "C140B24N14Ta30", "electron_barrier_eV": 3.53, "hole_barrier_eV": 1.76, "interface_energy_J_per_m2": 3.37, "rough_electron_barriers_at_the_semiconductors_upper_and_lower_faces_from_the_field_in_its_middle_eV": [3.42, 3.65], "k_mesh": [6, 4, 1], "largest_force_eV_per_angstrom": 0.266, "relaxation_settled": true, "thickest_mixed_layer_angstrom": 0.0, "contact_atoms": 54, "contact_atoms_over_3.6_angstrom_from_the_semiconductors": 42, "structure_from_the_learned_potential": {"lattice_angstrom": [[2.518, 5.035, 0.0], [-7.553, 2.518, 0.0], [3.684, -0.472, 34.291]], "species": ["Ta", "Ta", "Ta", "B", "B", "B", "B", "B", "B", "Ta", "Ta", "Ta", "Ta", "Ta", "Ta", "N", "N", "N", "N", "N", "N", "N", "C", "C", "C", "C", "C", "C", "C", "C", "C", "C", "C", "C", "C", "C", "C", "C", "C", "C", "C", "C", "C", "C", "C", "C", "C", "C", "C", "C", "C", "C", "C", "C", "C", "C", "C", "C", "C", "C", "C", "C", "C", "C", "C", "C", "C", "C", "C", "C", "C", "C", "C", "C", "C", "C", "C", "C", "C", "C", "C", "C", "C", "C", "C", "C", "C", "C", "C", "C", "C", "C", "C", "C", "C", "C", "C", "C", "C", "C", "C", "C", "C", "C", "C", "C", "C", "C", "C", "C", "C", "C", "C", "C", "C", "C", "C", "C", "C", "C", "C", "C", "C", "C", "C", "C", "C", "C", "C", "C", "C", "C", "C", "C", "C", "C", "C", "C", "C", "C", "C", "C", "C", "C", "C", "C", "C", "C", "C", "C", "C", "C", "C", "C", "C", "C", "C", "C", "C", "C", "C", "C", "N", "N", "N", "N", "N", "N", "N", "Ta", "Ta", "Ta", "Ta", "Ta", "Ta", "B", "B", "B", "B", "B", "B", "Ta", "Ta", "Ta", "Ta", "Ta", "Ta", "B", "B", "B", "B", "B", "B", "Ta", "Ta", "Ta", "Ta", "Ta", "Ta", "B", "B", "B", "B", "B", "B", "Ta", "Ta", "Ta"], "cartesian_positions_angstrom": [[-3.463, 4.47, -14.085], [-1.767, 1.872, -14.026], [-5.138, 6.994, -14.016], [-1.496, 5.611, -13.224], [-5.658, 3.187, -13.158], [0.177, 3.102, -13.101], [-1.48, 3.836, -12.853], [-3.124, 6.475, -12.854], [0.331, 1.421, -12.782], [-3.711, 2.535, -12.033], [-5.327, 5.19, -11.829], [0.266, 4.935, -11.731], [-2.527, 5.044, -11.222], [-0.987, 2.359, -10.971], [-6.386, 2.738, -10.876], [-4.31, 3.809, -10.447], [-3.291, 1.217, -10.429], [-5.085, 6.265, -9.735], [0.065, 3.827, -9.72], [-2.242, 3.713, -9.663], [-2.789, 6.354, -9.636], [0.007, 1.275, -9.544], [-3.616, 3.75, -9.07], [-1.424, 6.315, -9.056], [1.272, 3.78, -8.908], [-1.178, 1.296, -8.841], [-6.365, 3.735, -8.82], [-1.136, 3.811, -8.813], [-3.904, 6.265, -8.804], [-3.785, 2.519, -8.14], [-1.245, 5.075, -8.025], [-3.791, 4.995, -8.031], [-6.256, 5.019, -7.995], [1.241, 5.052, -7.998], [-1.201, 2.524, -7.949], [-6.355, 2.51, -7.934], [-2.518, 2.52, -7.166], [-5.043, 2.509, -7.149], [-2.52, 5.04, -7.146], [0.003, 5.072, -7.126], [-5.025, 4.992, -7.119], [0.033, 2.526, -7.075], [2.492, 5.032, -7.064], [-2.516, 3.773, -6.262], [-2.509, 6.295, -6.244], [-2.516, 1.276, -6.243], [-5.03, 3.756, -6.234], [-5.044, 6.276, -6.217], [0.005, 3.793, -6.217], [-0.0, 1.263, -6.199], [-1.252, 6.298, -5.348], [-1.261, 3.783, -5.346], [-3.779, 6.292, -5.347], [-3.767, 3.772, -5.353], [-6.291, 3.765, -5.332], [-1.261, 1.271, -5.332], [1.258, 3.777, -5.328], [-1.26, 5.038, -4.455], [-3.776, 2.519, -4.455], [-3.775, 5.033, -4.457], [-6.291, 2.515, -4.449], [-1.263, 2.524, -4.45], [1.259, 5.039, -4.446], [-6.294, 5.031, -4.446], [0.0, 0.0, -3.561], [0.0, 2.518, -3.561], [-5.036, 2.518, -3.561], [-5.036, 5.036, -3.561], [0.0, 5.036, -3.561], [-2.518, 2.518, -3.561], [-2.518, 5.036, -3.561], [0.0, 1.259, -2.67], [0.0, 3.777, -2.67], [-5.036, 3.777, -2.67], [-5.036, 6.294, -2.67], [-2.518, 1.259, -2.67], [-2.518, 3.777, -2.67], [-2.518, 6.294, -2.67], [-3.777, 6.294, -1.78], [-6.294, 3.777, -1.78], [-3.777, 1.259, -1.78], [-3.777, 3.777, -1.78], [1.259, 3.777, -1.78], [-1.259, 1.259, -1.78], [-1.259, 3.777, -1.78], [-6.294, 2.518, -0.89], [1.259, 2.518, -0.89], [-3.777, 2.518, -0.89], [-3.777, 5.036, -0.89], [1.259, 5.036, -0.89], [-1.259, 2.518, -0.89], [-1.259, 5.036, -0.89], [-2.518, 5.036, 0.0], [-5.036, 2.518, 0.0], [0.0, 5.036, 0.0], [-2.518, 2.518, 0.0], [-5.036, 5.036, 0.0], [0.0, 0.0, 0.0], [0.0, 2.518, 0.0], [-2.518, 6.294, 0.89], [-5.036, 3.777, 0.89], [-2.518, 1.259, 0.89], [-2.518, 3.777, 0.89], [-5.036, 6.294, 0.89], [0.0, 1.259, 0.89], [0.0, 3.777, 0.89], [-1.259, 3.777, 1.78], [-3.777, 1.259, 1.78], [1.259, 3.777, 1.78], [-1.259, 1.259, 1.78], [-3.777, 3.777, 1.78], [-3.777, 6.294, 1.78], [-6.294, 3.777, 1.78], [-1.259, 5.036, 2.67], [-3.777, 2.518, 2.67], [1.259, 5.036, 2.67], [-1.259, 2.518, 2.67], [-3.777, 5.036, 2.67], [-6.294, 2.518, 2.67], [1.259, 2.518, 2.67], [0.0, 2.518, 3.561], [0.0, 5.036, 3.561], [-5.036, 5.036, 3.561], [0.0, 0.0, 3.561], [-2.518, 2.518, 3.561], [-2.518, 5.036, 3.561], [-5.036, 2.518, 3.561], [0.001, 3.779, 4.449], [0.002, 1.262, 4.441], [-2.528, 3.775, 4.451], [-5.025, 6.287, 4.454], [-2.526, 1.262, 4.449], [-5.029, 3.77, 4.448], [-2.519, 6.299, 4.458], [-1.257, 1.266, 5.33], [-6.29, 3.77, 5.324], [-1.27, 3.773, 5.331], [1.265, 3.775, 5.328], [-3.777, 3.779, 5.354], [-1.261, 6.293, 5.352], [-3.774, 6.29, 5.361], [1.256, 2.49, 6.197], [1.269, 5.054, 6.212], [-1.262, 2.526, 6.219], [-1.253, 5.029, 6.224], [-6.318, 2.53, 6.237], [-3.754, 5.015, 6.249], [-3.772, 2.524, 6.252], [-0.001, 2.51, 7.067], [0.022, 5.057, 7.071], [-5.03, 5.032, 7.094], [-5.058, 2.521, 7.128], [-0.016, 0.013, 7.156], [-2.477, 5.02, 7.158], [-2.514, 2.518, 7.166], [0.133, 3.796, 7.891], [-5.111, 3.795, 7.925], [-5.018, 6.261, 7.996], [-2.544, 6.282, 8.006], [-2.585, 1.261, 8.044], [-0.164, 1.289, 8.064], [-2.294, 3.744, 8.121], [-0.936, 3.725, 8.743], [1.31, 3.712, 8.782], [-3.816, 6.233, 8.82], [-1.333, 6.304, 8.891], [-1.406, 1.208, 8.92], [-5.379, 3.818, 9.206], [-2.895, 3.798, 9.453], [0.27, 2.213, 10.046], [-5.599, 2.24, 10.428], [-1.372, 4.793, 10.435], [-4.237, 4.754, 10.734], [1.501, 4.732, 10.785], [-2.66, 2.254, 10.869], [-6.81, 3.302, 11.995], [-0.856, 3.29, 12.007], [-2.613, 5.8, 12.113], [-0.819, 1.573, 12.244], [-4.249, 6.57, 12.317], [-2.527, 4.073, 12.349], [1.173, 2.78, 13.141], [-4.722, 2.783, 13.192], [-0.521, 5.294, 13.194], [-3.5, 5.248, 14.14], [-0.137, 0.219, 14.09], [-1.793, 2.731, 14.094], [-5.72, 3.941, 15.005], [0.171, 3.936, 15.0], [-4.041, 1.421, 15.02], [-5.665, 2.194, 15.345], [0.221, 2.194, 15.331], [-1.463, 4.708, 15.345], [-5.4, 5.904, 16.272], [-2.042, 0.872, 16.266], [-3.719, 3.386, 16.275], [-2.462, 5.874, 17.165], [-6.663, 3.347, 17.161], [-0.782, 3.358, 17.154], [-4.723, 4.54, 18.086], [1.168, 4.551, 18.066], [-3.035, 2.041, 18.089], [-4.654, 2.802, 18.424], [1.213, 2.793, 18.423], [-0.47, 5.334, 18.416], [-4.376, 6.496, 19.333], [-1.026, 1.497, 19.309], [-2.699, 4.027, 19.336]]}, "structure_relaxed_in_r2scan": {"lattice_angstrom": [[2.518, 5.035, 0.0], [-7.553, 2.518, 0.0], [3.784, -0.355, 34.356]], "species": ["Ta", "Ta", "Ta", "B", "B", "B", "B", "B", "B", "Ta", "Ta", "Ta", "Ta", "Ta", "Ta", "N", "N", "N", "N", "N", "N", "N", "C", "C", "C", "C", "C", "C", "C", "C", "C", "C", "C", "C", "C", "C", "C", "C", "C", "C", "C", "C", "C", "C", "C", "C", "C", "C", "C", "C", "C", "C", "C", "C", "C", "C", "C", "C", "C", "C", "C", "C", "C", "C", "C", "C", "C", "C", "C", "C", "C", "C", "C", "C", "C", "C", "C", "C", "C", "C", "C", "C", "C", "C", "C", "C", "C", "C", "C", "C", "C", "C", "C", "C", "C", "C", "C", "C", "C", "C", "C", "C", "C", "C", "C", "C", "C", "C", "C", "C", "C", "C", "C", "C", "C", "C", "C", "C", "C", "C", "C", "C", "C", "C", "C", "C", "C", "C", "C", "C", "C", "C", "C", "C", "C", "C", "C", "C", "C", "C", "C", "C", "C", "C", "C", "C", "C", "C", "C", "C", "C", "C", "C", "C", "C", "C", "C", "C", "C", "C", "C", "C", "N", "N", "N", "N", "N", "N", "N", "Ta", "Ta", "Ta", "Ta", "Ta", "Ta", "B", "B", "B", "B", "B", "B", "Ta", "Ta", "Ta", "Ta", "Ta", "Ta", "B", "B", "B", "B", "B", "B", "Ta", "Ta", "Ta", "Ta", "Ta", "Ta", "B", "B", "B", "B", "B", "B", "Ta", "Ta", "Ta"], "cartesian_positions_angstrom": [[-3.512, 4.437, -14.091], [-1.831, 1.844, -14.047], [-5.206, 6.947, -14.044], [-1.562, 5.566, -13.257], [-5.755, 3.132, -13.186], [0.125, 3.06, -13.131], [-1.513, 3.786, -12.842], [-3.193, 6.446, -12.854], [0.238, 1.376, -12.772], [-3.786, 2.515, -12.069], [-5.374, 5.143, -11.863], [0.267, 4.925, -11.835], [-2.53, 5.032, -11.22], [-1.134, 2.293, -10.874], [-6.402, 2.714, -10.855], [-4.308, 3.802, -10.464], [-3.23, 1.245, -10.451], [-5.089, 6.262, -9.761], [0.06, 3.807, -9.759], [-2.256, 3.705, -9.657], [-2.77, 6.36, -9.646], [-0.0, 1.258, -9.523], [-3.62, 3.745, -9.074], [-1.408, 6.327, -9.071], [1.262, 3.775, -8.928], [-1.18, 1.303, -8.819], [-6.36, 3.736, -8.828], [-1.133, 3.818, -8.818], [-3.899, 6.25, -8.814], [-3.774, 2.516, -8.147], [-1.238, 5.087, -8.046], [-3.792, 4.983, -8.046], [-6.26, 5.021, -8.01], [1.234, 5.049, -8.012], [-1.192, 2.537, -7.944], [-6.361, 2.5, -7.949], [-2.51, 2.529, -7.154], [-5.041, 2.509, -7.159], [-2.517, 5.031, -7.156], [-0.0, 5.072, -7.131], [-5.026, 5.002, -7.125], [0.034, 2.522, -7.075], [2.491, 5.032, -7.075], [-2.52, 3.778, -6.25], [-2.515, 6.29, -6.258], [-2.519, 1.275, -6.239], [-5.036, 3.759, -6.239], [-5.042, 6.283, -6.219], [0.006, 3.793, -6.224], [-0.002, 1.259, -6.199], [-1.262, 6.297, -5.354], [-1.258, 3.782, -5.346], [-3.774, 6.288, -5.346], [-3.776, 3.772, -5.351], [-6.293, 3.768, -5.331], [-1.262, 1.268, -5.331], [1.258, 3.779, -5.331], [-1.261, 5.038, -4.455], [-3.777, 2.516, -4.456], [-3.774, 5.031, -4.455], [-6.292, 2.513, -4.45], [-1.262, 2.523, -4.45], [1.259, 5.038, -4.444], [-6.295, 5.035, -4.446], [0.0, 0.0, -3.561], [0.0, 2.518, -3.561], [-5.036, 2.518, -3.561], [-5.036, 5.036, -3.561], [0.0, 5.036, -3.561], [-2.518, 2.518, -3.561], [-2.518, 5.036, -3.561], [0.0, 1.259, -2.67], [0.0, 3.777, -2.67], [-5.036, 3.777, -2.67], [-5.036, 6.294, -2.67], [-2.518, 1.259, -2.67], [-2.518, 3.777, -2.67], [-2.518, 6.294, -2.67], [-3.777, 6.294, -1.78], [-6.294, 3.777, -1.78], [-3.777, 1.259, -1.78], [-3.777, 3.777, -1.78], [1.259, 3.777, -1.78], [-1.259, 1.259, -1.78], [-1.259, 3.777, -1.78], [-6.294, 2.518, -0.89], [1.259, 2.518, -0.89], [-3.777, 2.518, -0.89], [-3.777, 5.036, -0.89], [1.259, 5.036, -0.89], [-1.259, 2.518, -0.89], [-1.259, 5.036, -0.89], [-2.518, 5.036, 0.0], [-5.036, 2.518, 0.0], [0.0, 5.036, 0.0], [-2.518, 2.518, 0.0], [-5.036, 5.036, 0.0], [0.0, 0.0, 0.0], [0.0, 2.518, 0.0], [-2.518, 6.294, 0.89], [-5.036, 3.777, 0.89], [-2.518, 1.259, 0.89], [-2.518, 3.777, 0.89], [-5.036, 6.294, 0.89], [0.0, 1.259, 0.89], [0.0, 3.777, 0.89], [-1.259, 3.777, 1.78], [-3.777, 1.259, 1.78], [1.259, 3.777, 1.78], [-1.259, 1.259, 1.78], [-3.777, 3.777, 1.78], [-3.777, 6.294, 1.78], [-6.294, 3.777, 1.78], [-1.259, 5.036, 2.67], [-3.777, 2.518, 2.67], [1.259, 5.036, 2.67], [-1.259, 2.518, 2.67], [-3.777, 5.036, 2.67], [-6.294, 2.518, 2.67], [1.259, 2.518, 2.67], [0.0, 2.518, 3.561], [0.0, 5.036, 3.561], [-5.036, 5.036, 3.561], [0.0, 0.0, 3.561], [-2.518, 2.518, 3.561], [-2.518, 5.036, 3.561], [-5.036, 2.518, 3.561], [-0.005, 3.778, 4.446], [0.0, 1.261, 4.442], [-2.525, 3.777, 4.451], [-5.038, 6.291, 4.456], [-2.518, 1.262, 4.451], [-5.031, 3.772, 4.451], [-2.52, 6.298, 4.46], [-1.255, 1.268, 5.329], [-6.292, 3.766, 5.331], [-1.272, 3.783, 5.335], [1.252, 3.78, 5.336], [-3.776, 3.77, 5.358], [-1.26, 6.301, 5.356], [-3.776, 6.287, 5.36], [1.261, 2.497, 6.201], [1.262, 5.058, 6.216], [-1.263, 2.531, 6.22], [-1.247, 5.035, 6.236], [-6.308, 2.521, 6.246], [-3.758, 5.012, 6.255], [-3.777, 2.527, 6.269], [0.005, 2.514, 7.064], [0.024, 5.065, 7.092], [-5.029, 5.018, 7.118], [-5.057, 2.524, 7.155], [-0.016, 0.014, 7.15], [-2.484, 5.009, 7.167], [-2.518, 2.515, 7.174], [0.13, 3.802, 7.898], [-5.105, 3.798, 7.965], [-5.035, 6.267, 8.004], [-2.551, 6.271, 8.015], [-2.569, 1.261, 8.053], [-0.165, 1.286, 8.011], [-2.307, 3.726, 8.132], [-0.962, 3.704, 8.732], [1.293, 3.72, 8.83], [-3.82, 6.225, 8.824], [-1.314, 6.323, 8.902], [-1.364, 1.224, 8.862], [-5.437, 3.86, 9.241], [-2.945, 3.772, 9.467], [0.173, 2.174, 9.964], [-5.659, 2.278, 10.42], [-1.434, 4.792, 10.388], [-4.211, 4.808, 10.728], [1.439, 4.723, 10.905], [-2.839, 2.267, 11.046], [-6.837, 3.345, 12.006], [-0.859, 3.326, 11.981], [-2.516, 5.92, 12.112], [-0.837, 1.609, 12.276], [-4.208, 6.635, 12.345], [-2.485, 4.154, 12.389], [1.184, 2.826, 13.144], [-4.69, 2.871, 13.24], [-0.487, 5.337, 13.222], [-3.463, 5.328, 14.186], [-0.102, 0.291, 14.139], [-1.748, 2.803, 14.158], [-5.692, 4.01, 15.029], [0.2, 3.999, 15.024], [-4.01, 1.489, 15.033], [-5.62, 2.272, 15.387], [0.262, 2.267, 15.378], [-1.421, 4.788, 15.385], [-5.375, 5.963, 16.29], [-2.014, 0.936, 16.282], [-3.692, 3.449, 16.288], [-2.416, 5.955, 17.224], [-6.621, 3.429, 17.222], [-0.737, 3.44, 17.213], [-4.693, 4.605, 18.112], [1.205, 4.619, 18.097], [-3.012, 2.103, 18.119], [-4.611, 2.883, 18.469], [1.261, 2.876, 18.469], [-0.427, 5.415, 18.466], [-4.352, 6.554, 19.353], [-1.005, 1.573, 19.32], [-2.679, 4.084, 19.367]]}}], "notes_on_the_results": {"notes": ["the search could add or remove atoms at the chemical potentials given, as if from a reservoir, and the interface energy includes what that gained; had the two crystals been their only source, with pure elements left over, the same cells would give 3.87 J/m², or less if those elements reacted in turn"]}, "run_times": ["structure search with the learned potential PET-MAD, 3 runs (208 to 228 atoms): 1,002 to 1,843 s each on 16 vCPUs (AMD EPYC, Intel Xeon).", "r²SCAN relaxation in our DFT code, 3 runs (208 to 228 atoms): 201 to 480 s each on 16 vCPUs (AMD EPYC).", "r²SCAN single point in our DFT code, 3 runs (208 to 228 atoms): 450 to 966 s each on 16 vCPUs (AMD EPYC, Intel Xeon)."]}